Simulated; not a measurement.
{"formula": "Sr3LaCo2Ta2O12", "space_group": "Pm", "property": "electric field gradients and quadrupole couplings", "method": {"name": "r²SCAN+U (U = 2.3 eV on Co)", "program": "dft", "known_error": "In our tests on 74 crystals, none a known magnet or with a U, 83 quadrupole couplings lay typically 10% from the measured ones, but small ones can be far off, and in four salts with nearly degenerate d orbitals Fe's Mössbauer splittings were mostly 1.6 to 3 times too large."}, "notes": ["The gradients are for atoms at rest. Vzz is the tensor's principal value of largest size. A coupling is the size of eQVzz/h, for the isotope's tabulated quadrupole moment Q (Stone, IAEA, INDC(NDS)-0833, 2021). A site's number counts its element's sites in the structure's order.", "Spin–orbit coupling is left out, which can move the gradients at and beside Ta. In our tests it moved some heavy elements' by next to nothing, and Bi's in Bi₂Se₃ by over half.", "The gradients are those of the magnetic state, whose order, uneven filling of the orbitals or slight distortion can give a site a gradient or an asymmetry that the structure's symmetry forbids. Where it makes a site's atoms differ, the largest is given. An NQR line leaves out the hyperfine field of that order, which would split it.", "The remaining notes are on the crystal's structure and ground state.", "In our tests on oxides, the gap in r²SCAN with a U missed measured ones by 0.5 eV on average, and was about as often too wide as too narrow.", "r²SCAN+U can choose the wrong magnetic order, or give one to a crystal that really has none.", "With a U, an order of the d orbitals can distort a crystal far more than it really does."], "caution": "Some of these results are doubtful; see the notes after them.", "structure": {"cell": {"a": 5.701, "b": 5.632, "c": 15.727, "beta": 90.03}, "sites": [["Sr", "1a", 0, 0, 0], ["Sr", "1a", 0.0059, 0, 0.2508], ["Sr", "1a", 0.0149, 0, 0.7525], ["Sr", "1b", 0.4965, 0.5, 0.7513], ["Sr", "1b", 0.4988, 0.5, 0.2498], ["Sr", "1b", 0.5139, 0.5, 0.501], ["La", "1a", 0.0093, 0, 0.5018], ["La", "1b", 0.5081, 0.5, 0.9999], ["Co", "1a", 0.5013, 0, 0.1308], ["Co", "1a", 0.5059, 0, 0.3748], ["Co", "1a", 0.5086, 0, 0.6222], ["Co", "1b", 0.0033, 0.5, 0.8767], ["Ta", "1a", 0.5043, 0, 0.8751], ["Ta", "1b", 0.006, 0.5, 0.124], ["Ta", "1b", 0.0066, 0.5, 0.6297], ["Ta", "1b", 0.0101, 0.5, 0.3744], ["O", "1a", 0.431, 0, 0.4905], ["O", "1a", 0.4422, 0, 0.0071], ["O", "1a", 0.5596, 0, 0.2496], ["O", "1a", 0.5755, 0, 0.7555], ["O", "1b", 0.0739, 0.5, 0.4979], ["O", "1b", 0.081, 0.5, 0.0051], ["O", "1b", 0.935, 0.5, 0.7474], ["O", "1b", 0.9359, 0.5, 0.2509], ["O", "2c", 0.2442, 0.2549, 0.1442], ["O", "2c", 0.2476, 0.2548, 0.357], ["O", "2c", 0.2489, 0.2541, 0.6378], ["O", "2c", 0.2625, 0.2453, 0.8636], ["O", "2c", 0.7392, 0.2506, 0.9004], ["O", "2c", 0.7526, 0.2601, 0.1085], ["O", "2c", 0.7697, 0.2492, 0.3927], ["O", "2c", 0.7734, 0.2509, 0.6009]], "relaxed_in": "r²SCAN+U (U = 2.3 eV on Co)", "starting_structure": "a calculated one from the Materials Project"}, "values": {"sites": {"Sr1": {"Vzz_1e21_V_per_m2": -4.66, "asymmetry": 0.4, "isotope": "87Sr", "quadrupole_coupling_size_MHz": 34.4, "highest_NQR_line_MHz": 5.66}, "Sr2": {"Vzz_1e21_V_per_m2": -3.59, "asymmetry": 0.02, "isotope": "87Sr", "quadrupole_coupling_size_MHz": 26.5, "highest_NQR_line_MHz": 4.41}, "Sr3": {"Vzz_1e21_V_per_m2": -3.71, "asymmetry": 0.3, "isotope": "87Sr", "quadrupole_coupling_size_MHz": 27.4, "highest_NQR_line_MHz": 4.53}, "Sr4": {"Vzz_1e21_V_per_m2": -2.91, "asymmetry": 0.64, "isotope": "87Sr", "quadrupole_coupling_size_MHz": 21.5, "highest_NQR_line_MHz": 3.46}, "Sr5": {"Vzz_1e21_V_per_m2": 3.35, "asymmetry": 0.92, "isotope": "87Sr", "quadrupole_coupling_size_MHz": 24.7, "highest_NQR_line_MHz": 3.82}, "Sr6": {"Vzz_1e21_V_per_m2": 3.56, "asymmetry": 0.94, "isotope": "87Sr", "quadrupole_coupling_size_MHz": 26.2, "highest_NQR_line_MHz": 4.04}, "La1": {"Vzz_1e21_V_per_m2": -10.6, "asymmetry": 0.07, "isotope": "139La", "quadrupole_coupling_size_MHz": 52.7, "highest_NQR_line_MHz": 11.3}, "La2": {"Vzz_1e21_V_per_m2": -7.82, "asymmetry": 0.53, "isotope": "139La", "quadrupole_coupling_size_MHz": 39.0, "highest_NQR_line_MHz": 8.11}, "Co1": {"Vzz_1e21_V_per_m2": 13.3, "asymmetry": 0.02, "Vzz_axis": "towards a neighbouring O", "isotope": "59Co", "quadrupole_coupling_size_MHz": 135, "highest_NQR_line_MHz": 29.0}, "Co2": {"Vzz_1e21_V_per_m2": 11.9, "asymmetry": 0.01, "Vzz_axis": "towards a neighbouring O", "isotope": "59Co", "quadrupole_coupling_size_MHz": 121, "highest_NQR_line_MHz": 25.9}, "Co3": {"Vzz_1e21_V_per_m2": 10.2, "asymmetry": 0.24, "Vzz_axis": "at 55° to its shortest bond (to O)", "isotope": "59Co", "quadrupole_coupling_size_MHz": 104, "highest_NQR_line_MHz": 22.0}, "Co4": {"Vzz_1e21_V_per_m2": 10.4, "asymmetry": 0.36, "Vzz_axis": "at 55° to its shortest bond (to O)", "isotope": "59Co", "quadrupole_coupling_size_MHz": 106, "highest_NQR_line_MHz": 22.4}, "Ta1": {"Vzz_1e21_V_per_m2": 14.2, "asymmetry": 0.06, "isotope": "181Ta", "quadrupole_coupling_size_MHz": 1092, "highest_NQR_line_MHz": 234}, "Ta2": {"Vzz_1e21_V_per_m2": -6.65, "asymmetry": 0.3, "isotope": "181Ta", "quadrupole_coupling_size_MHz": 510, "highest_NQR_line_MHz": 108}, "Ta3": {"Vzz_1e21_V_per_m2": 11.8, "asymmetry": 0.12, "isotope": "181Ta", "quadrupole_coupling_size_MHz": 904, "highest_NQR_line_MHz": 193}, "Ta4": {"Vzz_1e21_V_per_m2": 6.06, "asymmetry": 0.01, "isotope": "181Ta", "quadrupole_coupling_size_MHz": 464, "highest_NQR_line_MHz": 99.5}, "O1": {"Vzz_1e21_V_per_m2": 5.04, "asymmetry": 0.15, "isotope": "17O", "quadrupole_coupling_size_MHz": 3.12, "highest_NQR_line_MHz": 0.932}, "O2": {"Vzz_1e21_V_per_m2": 3.69, "asymmetry": 0.93, "isotope": "17O", "quadrupole_coupling_size_MHz": 2.29, "highest_NQR_line_MHz": 0.611}, "O3": {"Vzz_1e21_V_per_m2": 6.37, "asymmetry": 0.15, "isotope": "17O", "quadrupole_coupling_size_MHz": 3.94, "highest_NQR_line_MHz": 1.18}, "O4": {"Vzz_1e21_V_per_m2": 1.56, "asymmetry": 0.63, "isotope": "17O", "quadrupole_coupling_size_MHz": 0.966, "highest_NQR_line_MHz": 0.272}, "O5": {"Vzz_1e21_V_per_m2": -2.32, "asymmetry": 0.18, "isotope": "17O", "quadrupole_coupling_size_MHz": 1.44, "highest_NQR_line_MHz": 0.428}, "O6": {"Vzz_1e21_V_per_m2": 0.83, "asymmetry": 0.14, "isotope": "17O", "quadrupole_coupling_size_MHz": 0.515, "highest_NQR_line_MHz": 0.154}, "O7": {"Vzz_1e21_V_per_m2": -1.05, "asymmetry": 0.99, "isotope": "17O", "quadrupole_coupling_size_MHz": 0.652, "highest_NQR_line_MHz": 0.173}, "O8": {"Vzz_1e21_V_per_m2": -1.47, "asymmetry": 0.97, "isotope": "17O", "quadrupole_coupling_size_MHz": 0.909, "highest_NQR_line_MHz": 0.242}, "O9": {"Vzz_1e21_V_per_m2": 2.77, "asymmetry": 0.08, "isotope": "17O", "quadrupole_coupling_size_MHz": 1.71, "highest_NQR_line_MHz": 0.514}, "O10": {"Vzz_1e21_V_per_m2": 2.37, "asymmetry": 0.54, "isotope": "17O", "quadrupole_coupling_size_MHz": 1.46, "highest_NQR_line_MHz": 0.418}, "O11": {"Vzz_1e21_V_per_m2": -1.18, "asymmetry": 0.74, "isotope": "17O", "quadrupole_coupling_size_MHz": 0.733, "highest_NQR_line_MHz": 0.202}, "O12": {"Vzz_1e21_V_per_m2": -0.96, "asymmetry": 0.88, "isotope": "17O", "quadrupole_coupling_size_MHz": 0.593, "highest_NQR_line_MHz": 0.16}, "O13": {"Vzz_1e21_V_per_m2": 1.72, "asymmetry": 0.76, "isotope": "17O", "quadrupole_coupling_size_MHz": 1.07, "highest_NQR_line_MHz": 0.293}, "O14": {"Vzz_1e21_V_per_m2": 2.61, "asymmetry": 0.65, "isotope": "17O", "quadrupole_coupling_size_MHz": 1.62, "highest_NQR_line_MHz": 0.452}, "O15": {"Vzz_1e21_V_per_m2": 2.52, "asymmetry": 0.44, "isotope": "17O", "quadrupole_coupling_size_MHz": 1.56, "highest_NQR_line_MHz": 0.452}, "O16": {"Vzz_1e21_V_per_m2": 2.05, "asymmetry": 0.64, "isotope": "17O", "quadrupole_coupling_size_MHz": 1.27, "highest_NQR_line_MHz": 0.356}}}, "ground_state": {"method": "r²SCAN+U", "program": "dft", "energy_above_hull_meV_per_atom": 0, "magnetic_order": "antiferromagnetic", "kind_of_order_is_decided_in_this_method": false}, "notes_on_the_results": {"notes": ["By Löwdin's projections, Co1's d orbitals hold 6.87 electrons, and dxy + dx²−y² − (dxz + dyz)/2 − dz² is +0.64, with z along the axis of Vzz; Co2's d orbitals hold 6.89 electrons, and dxy + dx²−y² − (dxz + dyz)/2 − dz² is +0.60, with z along the axis of Vzz; Co4's d orbitals hold 7.22 electrons, and dxy + dx²−y² − (dxz + dyz)/2 − dz² is +0.41, with z along the axis of Vzz. These counts move charge from anions to cations, so they compare only between sites with like neighbours, and to about 0.03 electron. A positive imbalance makes Vzz more positive, but uneven p orbitals, which aren't counted, often outweigh it.", "Where the asymmetry is near 1, Vzz's sign and axis say little.", "The remaining notes are on the crystal's structure and ground state.", "The crystal's relaxation began in space group Pmm2 with 40 atoms in the primitive cell, and didn't keep that symmetry.", "The electrons with a U may settle in several states, and this is the lowest that a search found in this cell."]}, "run_times": {"this_property": ["r²SCAN+U single point with electric field gradients (80 atoms, 40 k-points, spin-polarised): 4.9 min on 16 vCPUs (AMD EPYC).", "r²SCAN+U single point (80 atoms, 40 k-points, spin-polarised): 7.9 min on 16 vCPUs (AMD EPYC).", "Together these used 3.4 vCPU-hours."]}}